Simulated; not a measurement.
{"formula": "C14H16O2Pd", "space_group": "C222_1", "property": "Bader charges", "method": {"name": "r²SCAN+rVV10, with Bader's analysis of the density", "program": "our DFT code", "known_error": "In our tests on over 100 crystals, our DFT code's and VASP's mean charges of an element differed by 0.01 e in the median, and by about 0.3 e at most, in perchlorates, where our DFT code's match a calculation with all the electrons."}, "notes": ["Sites are numbered by element in the order of the structure's list, and are given only where an element's atoms differ by 0.05 e or more.", "A Bader charge is not an oxidation state: in a salt it's usually smaller, and in an alloy it also counts how the atoms share the space.", "Our own script averages the atoms' charges, and gives any maximum of the density on a bond between two like atoms of a non-metal or metalloid to those atoms.", "The remaining notes are on the crystal's structure and ground state.", "In a crystal of molecules, the gap in r²SCAN+rVV10 was typically 35 to 45% narrower than by G₀W₀ in our tests."], "structure": {"cell": {"a": 6.789, "b": 15.798, "c": 10.611}, "sites": [["Pd", "4b", 0, 0.1744, 0.25], ["H", "8c", 0.1104, 0.0525, 0.8108], ["H", "8c", 0.1109, 0.4337, 0.8279], ["H", "8c", 0.1583, 0.1235, 0.4654], ["H", "8c", 0.1614, 0.4866, 0.3578], ["H", "8c", 0.1807, 0.215, 0.6339], ["H", "8c", 0.1847, 0.2149, 0.8704], ["H", "8c", 0.1954, 0.1098, 0.0541], ["H", "8c", 0.2153, 0.472, 0.1163], ["C", "8c", 0.002, 0.3025, 0.1117], ["C", "8c", 0.1002, 0.0826, 0.3919], ["C", "8c", 0.1025, 0.074, 0.1184], ["C", "8c", 0.1808, 0.2927, 0.3162], ["C", "8c", 0.1829, 0.2927, 0.186], ["C", "8c", 0.2028, 0.0039, 0.1912], ["C", "8c", 0.2464, 0.471, 0.8275], ["O", "8c", 0.0034, 0.313, 0.9954]], "relaxed_in": "r²SCAN+rVV10", "starting_structure": "a measured one from the Crystallography Open Database"}, "values": {"mean_charges_e": {"Pd": 0.45, "H": 0.06, "C": 0.07, "O": -1.23}, "charges_of_unlike_sites_e": {"H1": 0.01, "H2": 0.04, "H3": 0.07, "H4": 0.02, "H5": 0.11, "H6": 0.11, "H7": 0.09, "H8": 0.02, "C1": 0.95, "C2": -0.1, "C3": -0.11, "C4": -0.13, "C5": -0.14, "C6": 0.03, "C7": 0.02}, "mean_basin_volumes_Å3": {"Pd": 16.8, "H": 6.3, "C": 8.9, "O": 18.4}}, "ground_state": {"method": "r²SCAN+rVV10", "program": "our DFT code", "energy_above_hull_meV_per_atom": 212, "magnetic_order": "none"}, "notes_on_the_results": {"notes": ["The remaining notes are on the crystal's structure and ground state.", "Its volume ends 5% smaller than in the measured structure from which it began. The calculation leaves out thermal and zero-point expansion.", "The crystal's relaxation began in space group P2_1 with 66 atoms in the primitive cell, and ended within 0.03 Å of the higher symmetry of space group C222_1."]}, "run_times": {"this_property": ["Our DFT code, r²SCAN+rVV10 single point with Bader charges (66 atoms, 72 k-points): 55 s on 16 vCPUs (Intel Xeon)."]}}